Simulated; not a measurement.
{"formula": "BaCu2In", "space_group": "P6_3/mmc", "property": "electric field gradients and quadrupole couplings", "method": {"name": "r²SCAN", "program": "dft", "known_error": "In our tests on 74 crystals, 83 quadrupole couplings of various elements lay typically 10% from the measured ones, and within 25% four times in five, though small ones can be far off."}, "notes": ["The gradients are for atoms at rest. Vzz is the tensor's principal value of largest size. A coupling is the size of eQVzz/h, for the isotope's tabulated quadrupole moment Q (Stone, IAEA, INDC(NDS)-0833, 2021).", "Spin–orbit coupling is left out, which can move the gradients at and beside In. In our tests it moved some heavy elements' by next to nothing, and Bi's in Bi₂Se₃ by over half."], "caution": "Some of these results are doubtful; see the notes after them.", "values": {"sites": {"Ba": {"Vzz_1e21_V_per_m2": -12.2, "asymmetry": 0.0, "isotope": "137Ba", "quadrupole_coupling_size_MHz": 69.8, "highest_NQR_line_MHz": 34.9}, "Cu": {"Vzz_1e21_V_per_m2": 6.12, "asymmetry": 0.0, "Vzz_axis": "along c", "isotope": "63Cu", "quadrupole_coupling_size_MHz": 32.5, "highest_NQR_line_MHz": 16.3}, "In": {"Vzz_1e21_V_per_m2": 13.1, "asymmetry": 0.0, "isotope": "115In", "quadrupole_coupling_size_MHz": 245, "highest_NQR_line_MHz": 40.8}}}, "structure": {"cell": {"a": 4.522, "c": 11.36}, "sites": [["Ba", "2c", "1/3", "2/3", 0.25], ["Cu", "4f", "1/3", "2/3", 0.5292], ["In", "2a", 0, 0, 0]], "relaxed_in": "r²SCAN", "starting_structure": "a calculated one from the Alexandria database"}, "ground_state": {"method": "r²SCAN", "program": "dft", "energy_above_hull_meV_per_atom": 89, "magnetic_order": "none"}, "notes_on_the_results": {"notes": ["By Löwdin's projections, Cu's d orbitals hold 9.77 electrons, and dxy + dx²−y² − (dxz + dyz)/2 − dz² is −0.04, with z along the axis of Vzz. These counts move charge from anions to cations, so they compare only between sites with like neighbours, and to about 0.03 electron. A positive imbalance makes Vzz more positive, but uneven p orbitals, which aren't counted, often outweigh it.", "At Ba and In, a coarser mesh of k-points may change the gradient by up to a quarter, or by 0.04 × 10²¹ V/m² where it is small."]}, "run_times": {"this_property": ["r²SCAN single point with electric field gradients (8 atoms, 2,592 k-points): 20 s on 16 vCPUs (Intel Xeon).", "r²SCAN single point with electric field gradients (8 atoms, 1,176 k-points): 32 s on 4 vCPUs (Intel Xeon).", "r²SCAN single point (8 atoms, 605 k-points): 40 s on 4 vCPUs (Intel Xeon).", "Together these used 10 vCPU-minutes."]}}